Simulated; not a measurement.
{"formula": "Fe2Co5Ir", "space_group": "I4/mmm", "property": "magnetocrystalline anisotropy and orbital moments", "method": {"name": "r²SCAN with spin–orbit coupling, in the projected form, by second variation, summed by tetrahedra, without the spins' canting", "program": "dft", "known_error": "On 20 ferromagnetic metals in our tests, given their measured structures and orders, it had the measured easy direction for 16 and the anisotropy constant within a factor of two for 10, but another order can reverse its sign. r²SCAN has no unique form for spins that can tilt. On 60 random magnets with small cells, in the DFT code but with smearing, older PAW data and coarser k-meshes, the spin–orbit part in its multicollinear form, which we trust less, differed from the projected form's by a median of 21%, and had the other sign for 6."}, "notes": ["Spin–orbit coupling is added to the collinear state by second variation. In r²SCAN the spin moments within atomic spheres are Fe 3.01, Co1 2.09, Co2 2.02, Ir 0.87 μB. The magnetic atoms are taken to be those of Fe, Co1 and Co2.", "The anisotropy field is 2K/M, the magnetic hardness is √(K/μ₀M²), and the bound on the energy product is for a coercivity as large as that field.", "With so heavy an element, second variation can be a third off a self-consistent result.", "The anisotropy is for 0 K, and includes the dipolar energy. We haven't tested the orbital moments against measurements.", "An element's sites are numbered as they come in the structure.", "The remaining notes are on the crystal's structure and ground state.", "r²SCAN puts the magnetic metals Cr, Fe and Co too low in energy beside many of their compounds, so one that has been made can seem unstable, most of all where that element is among its competing phases.", "The magnetic orders were compared without spin–orbit coupling, which is strong on Ir, and can change which is lowest.", "r²SCAN can give a metal moments that are too large, or that the real one lacks, and can choose the wrong order."], "structure": {"cell": {"a": 3.978, "c": 11.817}, "sites": [["Fe", "4e", 0, 0, 0.2492], ["Co", "2a", 0, 0, 0], ["Co", "8g", 0, 0.5, 0.1309], ["Ir", "2b", 0, 0, 0.5]], "relaxed_in": "r²SCAN", "starting_structure": "a calculated one from the Alexandria database"}, "values": {"anisotropy_constant_MJ_per_m3": 3.31, "anisotropy_energy_meV_per_magnetic_atom": 0.28, "easy_axis": "c", "direction_is_clear_of_the_k_point_error": true, "anisotropy_field_T": 4.1, "magnetic_hardness_parameter": 1.0, "bound_on_the_energy_product_kJ_per_m3": 818, "spin_magnetisation_T": 2.03, "orbital_moments_μB": {"spins along c": {"Fe": 0.046, "Co1": 0.138, "Co2": 0.052, "Ir": 0.172}, "spins along a": {"Fe": 0.052, "Co1": 0.103, "Co2": 0.063, "Ir": 0.164}}}, "ground_state": {"method": "r²SCAN", "program": "dft", "energy_above_hull_meV_per_atom": 22, "magnetic_order": "ferromagnetic"}, "notes_on_the_results": {"notes": ["The easy axis is c. Spins at right angles to it, along a, cost 0.276 meV per magnetic atom more, so K = 3.31 MJ/m³, to within about 0.16 from the k-points and how they are summed.", "In meV per magnetic atom, the energy along a less that along c is made of +0.257 from spin–orbit coupling in second variation with smearing, +0.026 from removing the smearing and −0.008 from the dipolar fields between the atoms (without a sample's shape). Half the change in each element's spin–orbit energy is Fe −0.060, Co +0.085, Ir +0.200. That splits what two elements cause together equally between them, and would add up to the first part if second order were exact.", "Orbital moments are means over a site's atoms, projected on orthogonalised (Löwdin) atomic orbitals, in second variation, and positive where parallel to the atom's spin.", "The dipolar part is summed over the spin density of the run without spin–orbit coupling. It leaves out each atom's field on itself, taking an atom to be all the points that lie nearest to it. With touching spheres as the atoms, it would be −0.007 meV per magnetic atom, in place of −0.008.", "In its projected form, r²SCAN sees the spin density only along the direction that is being tested, so a tilt of the spins away from that direction has no exchange field. Symmetry lets the spins cant when they lie along some of these directions. The projected form leaves out the energy of that canting, which can exceed the whole anisotropy, and reverse its sign.", "The finest k-mesh has 13,824 points. The directions' energies are summed on it by tetrahedra, which have no smearing but converge more slowly with the k-mesh. The density, the spin and orbital moments and the elements' shares have a Gaussian smearing of 0.1 eV. The PAW data and the cutoff, of 627 eV, are the defaults of the DFT code."]}, "run_times": {"this_property": ["r²SCAN single point (8 atoms, 512 k-points, spin-polarised): 39 s on 4 vCPUs (Intel Xeon).", "NumPy and SciPy, dipolar sum over the spin density: 6 s on 4 vCPUs (Intel Xeon).", "r²SCAN single point with force-theorem magnetic anisotropy, continued from the converged state, 3 runs (8 atoms, 512 k-points, spin-polarised): from 2.6 min to 13 min (13,824-point k-mesh for the non-self-consistent bands) on 4 vCPUs (Intel Xeon), summing to 21 min.", "Together these used 88 vCPU-minutes."]}}